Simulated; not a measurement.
{"formula": "BaSe3", "space_group": "Pc", "property": "electric field gradients and quadrupole couplings", "method": {"name": "r²SCAN+rVV10", "program": "dft", "known_error": "In our tests on 74 crystals, 83 quadrupole couplings of various elements lay typically 10% from the measured ones, and within 25% four times in five, though small ones can be far off."}, "notes": ["The gradients are for atoms at rest. Vzz is the tensor's principal value of largest size. A coupling is the size of eQVzz/h, for the isotope's tabulated quadrupole moment Q (Stone, IAEA, INDC(NDS)-0833, 2021). A site's number counts its element's sites in the structure's order."], "caution": "The crystal's structure or ground state is in some doubt; see the notes after the results.", "values": {"sites": {"Ba": {"Vzz_1e21_V_per_m2": -5.13, "asymmetry": 0.68, "Vzz_axis": "at 30° to its shortest bond (to Se)", "isotope": "137Ba", "quadrupole_coupling_size_MHz": 29.3, "highest_NQR_line_MHz": 15.7}, "Se1": {"Vzz_1e21_V_per_m2": -59.8, "asymmetry": 0.32}, "Se2": {"Vzz_1e21_V_per_m2": 57.1, "asymmetry": 0.03}, "Se3": {"Vzz_1e21_V_per_m2": 61.2, "asymmetry": 0.07}}}, "structure": {"cell": {"a": 5.429, "b": 7.577, "c": 7.882, "beta": 128.78}, "sites": [["Ba", "2a", 0, 0.2363, 0], ["Se", "2a", 0.0096, 0.2179, 0.5301], ["Se", "2a", 0.3996, 0.1053, 0.5078], ["Se", "2a", 0.6975, 0.4028, 0.2192]], "relaxed_in": "r²SCAN+rVV10", "starting_structure": "a calculated one from the Alexandria database"}, "ground_state": {"method": "r²SCAN+rVV10", "program": "dft", "energy_above_hull_meV_per_atom": 60, "magnetic_order": "none"}, "notes_on_the_results": {"notes": ["The remaining notes are on the crystal's structure and ground state.", "The crystal lies 60 meV per atom above another structure of this formula, a measured one (COD 7221478) in space group P-42_1m.", "At its size, the gap in r²SCAN+rVV10 is typically 20 to 40% too narrow, by our tests, and can be under half the real one."]}, "run_times": {"this_property": ["r²SCAN+rVV10 single point with electric field gradients (8 atoms, 160 k-points): 42 s on 4 vCPUs (AMD EPYC)."]}}